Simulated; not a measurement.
{"formula": "La2Cu2In", "space_group": "P4/mbm", "property": "surface energy and work function", "of": {"face": "(1 1 0)", "termination": "half a plane of In, with La at 0.79 Å beneath it as cut"}, "method": {"name": "r²SCAN on a slab", "program": "dft", "known_error": "In our r²SCAN tests, work functions were 0.2 eV too low on average and up to 0.7 (37 faces of 16 crystals), and five elements' mean surface energies within 21% of measurement; compounds' are untested."}, "notes": ["The surface stress is rough: in our test on one face of a metal, it went from 0.8 to 1.9 N/m with the mesh and the thickness.", "The cut leaves half of one plane on each side, and a face that ends in a whole plane can have very different values.", "The cut breaks 18.3 La–In (3.49 Å), 9.1 Cu–In (3.15 Å) and 9.1 La–Cu (3.02 Å) bonds per nm², for the two new faces together.", "The slab is bare and stoichiometric. A learned potential (PET-OMat) chose its cut and starting positions, from which r²SCAN relaxed it. A reconstruction may have been missed, and no other thickness was tried."], "structure": {"cell": {"a": 7.837, "c": 3.953}, "sites": [["La", "4g", 0.1787, 0.6787, 0], ["Cu", "4h", 0.3847, 0.8847, 0.5], ["In", "2b", 0, 0, 0.5]], "relaxed_in": "r²SCAN", "starting_structure": "a measured one from the Crystallography Open Database", "slab": {"atoms": 30, "thickness_A": 16.6, "surface_cell": {"a": 3.95, "b": 11.08, "gamma": 90.0}}}, "values": {"surface_energy_J_per_m2": 1.13, "work_function_eV": 3.52, "tensile_surface_stress_averaged_over_directions_N_per_m": 0.3, "outer_atoms_move_out_from_slab_middle_A": {"In": -0.33}}, "ground_state": {"method": "r²SCAN", "program": "dft", "energy_above_hull_meV_per_atom": 7, "magnetic_order": "none"}, "notes_on_the_results": {"notes": ["Another cut of this face gives 1.05 J/m², as the mean of its two sides."]}, "run_times": {"this_property": ["The learned potential PET-OMat, first guess at the structure, which DFT may not use (10 atoms): 10 s on 4 vCPUs (AMD EPYC).", "The learned potential PET-OMat, screening and relaxations of candidate slabs, 3 runs (at most 112 atoms): from 31 s (1 face) to 4.1 min (11 faces) on 16 vCPUs, summing to 5.4 min.", "r²SCAN relaxation in a fixed cell, 5 runs (cell with vacuum): from 46 s (20 atoms, 50 k-points, 5 steps) to 1.8 min (40 atoms, 30 k-points, 6 steps) on 16 vCPUs (AMD EPYC), summing to 6.7 min.", "r²SCAN single point, 9 runs: from 20 s (10 atoms, 882 k-points) to 75 s (40 atoms, 56 k-points, cell with vacuum) on 16 vCPUs (AMD EPYC), summing to 6.9 min.", "Together these used 5.1 vCPU-hours.", "These runs were for 5 cuts of its faces together."]}}